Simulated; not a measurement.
{"formula": "Na2CdGe2Se6", "space_group": "Cc", "property": "effective masses", "method": {"name": "r²SCAN+rVV10 without spin–orbit coupling or phonons, as the bare bands' conductivity masses, averaged over each edge's carriers at 300 K", "program": "The DFT code and BoltzTraP2 26.3.1", "known_error": "In our tests against HSE06 with spin–orbit coupling, r²SCAN's mean masses were 8% off for the electrons of 12 semiconductors and 13% off for the holes of nine, which were mostly too light."}, "notes": ["A carrier's mass is the harmonic mean over directions.", "The distance to the next band is the least at one k-point, among the states within 0.1 eV of the edge.", "Coordinates of k are in the reciprocal axes of the conventional cell.", "The remaining notes are on the crystal's structure and ground state.", "The gap in r²SCAN+rVV10 is typically 20 to 30% too narrow, by our tests."], "caution": "Some of these results are doubtful; see the notes after them.", "values": {"electron_mass_mₑ": 0.61, "electron_masses_by_direction_mₑ": {"along b": 0.41, "at 4° from the normal to the bc plane": 0.53, "at 4° from c": 1.7}, "electron_density_of_states_mass_mₑ": 1.2, "effective_density_of_conduction_states_at_300_K_per_cm3": 3.3e+19, "conduction_bottom_at": "Γ", "distance_to_the_next_conduction_band_eV": 0.0, "hole_mass_mₑ": 1.3, "hole_masses_by_direction_mₑ": {"at 2° from c": 0.84, "along b": 1.2, "at 2° from the normal to the bc plane": 3.0}, "hole_density_of_states_mass_mₑ": 1.4, "effective_density_of_valence_states_at_300_K_per_cm3": 4e+19, "valence_top_at": "Γ", "distance_to_the_next_valence_band_eV": 0.0}, "structure": {"cell": {"a": 7.542, "b": 13.22, "c": 12.11, "beta": 98.49}, "sites": [["Na", "4a", 0, 0.0042, 0], ["Na", "4a", 0.1095, 0.3009, 0.633], ["Cd", "4a", 0.1692, 0.2515, 0.2906], ["Ge", "4a", 0.0483, 0.3599, 0.0106], ["Ge", "4a", 0.3589, 0.0228, 0.7623], ["Se", "4a", 0.0892, 0.0581, 0.2732], ["Se", "4a", 0.1279, 0.4333, 0.8438], ["Se", "4a", 0.3158, 0.3449, 0.1322], ["Se", "4a", 0.3433, 0.1884, 0.8182], ["Se", "4a", 0.3755, 0.2865, 0.4835], ["Se", "4a", 0.3898, 0.0034, 0.0697]], "relaxed_in": "r²SCAN+rVV10", "starting_structure": "a measured one from the Crystallography Open Database"}, "ground_state": {"method": "r²SCAN+rVV10", "program": "dft", "energy_above_hull_meV_per_atom": 5, "magnetic_order": "none"}, "notes_on_the_results": {"notes": ["With spin–orbit coupling the conduction bottom is at a point near k = (0.08, 0, −0.29), so the electrons' masses may differ from these."]}, "run_times": {"this_property": ["r²SCAN+rVV10 single point with band energies, 6 runs (22 atoms, 18 k-points): from 28 s (bands at 33 k-points) to 3.3 min (bands at 320 k-points) on 16 vCPUs (AMD EPYC), summing to 12 min.", "r²SCAN+rVV10 single point with band energies (22 atoms, 18 k-points, bands at 1 k-point): 32 s on 4 vCPUs (AMD EPYC).", "BoltzTraP2, band interpolation and Boltzmann transport (22 atoms, 10 bands, 704 irreducible k-points): 20 s on 4 vCPUs (AMD EPYC).", "Together these used 3.3 vCPU-hours."]}}